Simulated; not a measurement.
{"formula": "Ba3(BO3)As", "space_group": "P6_3/mmc", "property": "point defect", "of": {"defect": "O on As's site"}, "method": {"name": "HSE06 supercell at one k-point, with the atoms held where r²SCAN left them after a search in PBEsol, and corrected for its size", "program": "VASP 6.6.1, with our DFT code for the band gap and the permittivities, and pydefect 0.10.1 for the correction", "known_error": "This sort of defect wasn't checked systematically, but donors' levels deeper than 0.1 eV were 0.3 eV from measured ones on average, and anion vacancies' 0.5 eV."}, "notes": ["Charges from +1 to −1 were calculated, in a supercell of 48 atoms whose images lie 9.6 Å apart. There, at one mean-value k-point, away from Γ, VASP relaxed eleven defect structures with PBEsol, and then, with r²SCAN, the best at each charge that the defect held. A relaxation stops, often at its first step in the second functional, once it is predicted to gain under 4 meV more in the first or 8 meV in the second, and that gain is counted. One that runs out of steps may have up to 50 meV left. The size correction (after Kumagai and Oba) uses a static permittivity of 13.6 to 15.2 by axis.", "The remaining notes are on the crystal's structure and ground state.", "The gap in r²SCAN is typically 20 to 30% too narrow, by our tests."], "caution": "Some of these results are doubtful; see the notes after them.", "values": {"host_band_gap_eV": 2.29, "stable_charges": [1, 0, -1], "transition_levels": [{"charges": "+1/0", "above_valence_band_eV": 1.32, "below_conduction_band_eV": 0.98}, {"charges": "0/-1", "above_valence_band_eV": 1.97, "below_conduction_band_eV": 0.32}]}, "structure": {"cell": {"a": 5.534, "c": 13.914}, "sites": [["Ba", "2b", 0, 0, 0.25], ["Ba", "4f", "1/3", "2/3", 0.6021], ["B", "2c", "1/3", "2/3", 0.25], ["As", "2a", 0, 0, 0], ["O", "6h", 0.4782, 0.9564, 0.25]], "relaxed_in": "r²SCAN", "starting_structure": "a measured one from the Crystallography Open Database"}, "ground_state": {"method": "r²SCAN", "program": "our DFT code", "energy_above_hull_meV_per_atom": 0, "magnetic_order": "none"}, "notes_on_the_results": {"notes": ["VASP then ran HSE06 on three of the defect's structures and on the perfect cell, with the atoms held. Those are the states that were stable in r²SCAN or might become so, and the hybrid hasn't tested any other charge. The valence-band top is the perfect cell's highest level, moved by r²SCAN's step from its k-point to the true top, and the gap of 2.3 eV is HSE06's by our DFT code.", "As the Fermi level rises through the gap, the defect's charge goes from +1 to 0, then −1. (+1/0) lies 1.32 eV above the valence-band top and 0.98 eV below the conduction-band bottom. (0/−1) lies 1.97 eV above the valence-band top and 0.32 eV below the conduction-band bottom.", "Counting from the valence-band top, the study from r²SCAN's energies, in the same gap, has (+1/0) at 1.27 eV; (0/−1) at 2.00 eV.", "At a charge of +1, it has 4 Ba at 2.72 to 2.92 Å, where As had 8 Ba at 3.49 Å (of which 4 Ba are now 4.44 to 4.53 Å away), and lies 1.2 Å off the site. At a charge of 0, with one unpaired electron and 73% of the atoms' spin on one O and three Ba, it has 4 Ba at 2.56 to 2.88 Å, where As had 8 Ba at 3.49 Å (of which 4 Ba are now 4.64 to 4.91 Å away), and lies 1.8 Å off the site. At a charge of −1, it has 4 Ba at 2.48 to 3.12 Å and 1 B at 2.87 Å, where As had 8 Ba at 3.49 Å (of which 4 Ba are now 4.04 to 5.32 Å away), and lies 2.3 Å off the site.", "At a charge of −1 it has moved so far that it is really an interstitial beside a vacancy. Only the nearest neighbours are listed, so longer bonds may be left out."]}, "run_times": {"this_property": ["Our DFT code, r²SCAN single point (16 atoms, 32 k-points): 8 s on 4 vCPUs (AMD EPYC).", "Our DFT code, HSE06 single point with band energies (16 atoms, 32 k-points, bands at 1 k-point): 52 s on 16 vCPUs (AMD EPYC).", "Our DFT code, r²SCAN single point with band energies (16 atoms, 81 k-points, bands at 4 k-points): 14 s on 4 vCPUs (AMD EPYC).", "Our DFT code, r²SCAN DFPT Γ-point phonons, permittivity and Born charges with their ground state (16 atoms, 50 k-points, further k-points of its own for the field's response): 59 s on 16 vCPUs (AMD EPYC).", "pydefect, finite-size charge corrections, 12 runs: 2 to 3 s each on 4 vCPUs, summing to 25 s.", "Its runs, timed or not, include those on the perfect crystal, and the semilocal search for the defect's structures."]}}